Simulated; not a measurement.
{"step": "SiH4* + Cl* → SiH3* + HCl*", "face": "ScSi(010)", "about": "Part of a network of reactions for the thermal atomic layer deposition of ScSi on itself. The slab was cut from the crystal at rev-vdW-DF2's lattice (a = 3.975, b = 9.870, c = 3.658 Å), and is 7.6 Å thick, with its lowest 50% of atoms held and Sc and Si outermost. In rev-vdW-DF2 it had the lowest surface energy of 26 endings of 9 low-index faces that aren't polar, each in its smallest cell, at chemical potentials midway between those of the film's equilibria with its two neighbouring solids. In rev-vdW-DF2's tests of this slab with Cl, CO and an adatom, a finer k-mesh than the energies' moved an energy of adsorption by up to 0.01 eV (0.6%), a wider cell (where the site was the same) by 0.007 eV (0.3%), and more held layers by 0.02 eV (1.1%), where the percentages are of those energies' mean size. Its low work function can bring the program's warning of density in the vacuum, but 7.5 Å more vacuum moved the energies of HN(CH₃)₂, CH₃ and Br by at most 0.001 eV (0.1% of their binding).", "method": "Plane-wave PAW DFT in our DFT code. rev-vdW-DF2 made the structures and vibrations, from starts that learned potentials proposed, and r²SCAN+rVV10, optB88-vdW and RPBE are single points on those structures. optB88-vdW is close kin to rev-vdW-DF2, so their agreement shows little, and RPBE has no dispersion, so it binds large fragments too weakly. A star marks what is adsorbed. Each fragment is alone in its cell on a clean face, where a film that grows is crowded and rough. Energies are electronic, with no zero-point energy unless they say so. The slab is Sc32Si32, with its lowest 32 atoms held, in a cell of 1.16 nm² by 25 Å, with a dipole correction. Its k-mesh is 2×2 shifted for structures and 3×3 for energies, which are extrapolated from a Gaussian smearing of 0.2 eV. Each energy had a search for lower electronic states. rev-vdW-DF2's also tested for a magnet, and the other methods have spin only where it found one. Wavenumbers are with the slab held still, so by the reduced mass the stretch of a bond to one of its atoms is too low, by up to about half where that atom is much the lighter. Reactants and products are each at their lowest found, and apart, from runs that aren't among those timed here. For a metal complex that any cycle doses, a whole silane, H2, O2, O3 and N2O, that is only among the forms in which it lands from the gas. Atoms count as bonded within 1.22 times the sum of their covalent radii plus 0.1 Å, and hollows of different stacking aren't told apart.", "search": "The learned potential PET-MAD began 36 scans and 80 guesses with the bonds half made, and refined the lowest. DFT tried 1 of the lowest paths, and a lower one may exist. Moves between sites and conformers are taken to be faster than the step. One calculator jumped between all these structures, which is the likely cause of any warning on its trajectory's energy.", "known_errors": ["Against 15 barriers of small molecules on Ru, Rh, Ir and NiAl, derived from measurements (three are those of functionals that match molecular beams, one of them RPBE), the mean absolute error was 0.41 eV (46% of the mean size) in rev-vdW-DF2, 0.50 (55%) in r²SCAN+rVV10, 0.35 (39%) in optB88-vdW and 0.16 (18%) in RPBE. On average rev-vdW-DF2 put the 7 from the gas 0.56 eV (77%) too low, the 5 splittings on the surface 0.29 eV (31%) too low and the 3 recombinations 0.28 eV (22%) too high. In rev-vdW-DF2, 29 differences between them of over 0.2 eV (0.87 on average) were 58% off, and 86% had the right sign. So rev-vdW-DF2 missed our pass mark (0.2 eV and 25%, with differences under 50% off and 85% right in sign). RPBE met it. Trends between faces are barely tested. No measured case had a halogen, a precursor or a large ligand, or was on Mo or a silicide.", "A random 162 steps were searched again on PET-MAD alone, about three times as hard and from another seed. In rev-vdW-DF2 its top was over 0.1 eV lower (about 14% of a typical barrier) in 24, and that much higher in 11. Only 10 of the lower ones were converged saddles that lead to the products, and those were at most 0.5 eV lower.", "As a test of the program alone, VASP made r²SCAN+rVV10 single points on the same structures for 1099 steps of smaller fragments without spin. Its barriers differed from our DFT code's by a mean 0.004 eV (0.6% of their mean size), and by at most 0.03."], "outcome": "On the lowest proposed path DFT found no saddle, and its products relaxed straight back to the reactants. The path may rise further, so the barrier is a lower bound for it. The top is no stationary point: DFT relaxed it with its reacting coordinates held where PET-MAD's path was highest, and with springs on any other bond within the adsorbate that was about to part.", "in_rev-vdW-DF2": {"apart": {"SiH4*": "Si to 2 Sc; H to 1 Sc (×2)", "Cl*": "Cl to 2 Sc", "SiH3*": "Si to 2 Sc; H to 1 Sc"}, "along_the_path": {"before": {"eV_against_the_top_on_the_structures_mesh": -2.3, "parting_Si1–H2_Å": 1.49, "forming_H2–Cl6_Å": 4.1, "bonded": "Si to 2 Sc and 1 Si; H to 1 Sc (×2); H to 2 Sc; Cl to 2 Sc"}, "top": {"eV_against_the_top_on_the_structures_mesh": 0.0, "parting_Si1–H2_Å": 3.24, "forming_H2–Cl6_Å": 1.28, "bonded": "Si to 4 Sc and 1 Si; H to 1 Sc (×2); H to 2 Sc; Cl to 1 Sc"}}, "at_the_top": {"bonds_to_the_slab_Å": {"Si1–Si(s)": [2.4], "Si1–Sc(s)": [2.89, 2.98, 3.18, 3.24], "H3–Sc(s)": [2.24], "H4–Sc(s)": [2.05], "H5–Sc(s)": [1.99, 2.17], "Cl6–Sc(s)": [2.81]}, "own_bonds_Å": {"Si1–H3": 1.57, "Si1–H4": 1.72, "Si1–H5": 1.77, "H2–Cl6": 1.28}, "bader_charge_e": -1.2, "bader_charges_e": {"Si1": 0.84, "H2": 0.28, "H3": -0.67, "H4": -0.65, "H5": -0.64, "Cl6": -0.35}, "work_function_eV": {"clean": 2.93, "with_it": 3.18}, "d_band_centre_of_the_bonded_atoms_when_clean_eV": 1.38, "largest_move_of_a_slab_atom_Å": 0.29, "wavenumbers_cm-1": "352i 343i 38 99 102 106 166 250 380 539 635 845 931 958 1145 1321 1704 2860", "structure_Å": "Si1 0.00 0.00 1.69; H2 -2.73 -0.44 3.38; H3 1.40 0.64 2.00; H4 -0.66 1.59 1.77; H5 1.13 -1.30 1.29; Cl6 -3.80 -0.16 2.73; Si(s) -0.18 0.08 -0.70; Sc(s) -2.82 0.03 0.11; Sc(s) -0.37 2.71 0.08; Sc(s) 2.43 -0.02 0.13; Sc(s) 0.10 -2.52 0.10"}}, "notes": ["HCl* has no energy, as it relaxed to Cl* + H*."], "doubts": ["Some of these results are doubtful; see the notes after them."], "notes_on_the_results": {"doubts": ["No minimum was found for HCl on this face, so the barrier leaves out the products. With HCl as a gas they lie 2.67 eV above the reactants in rev-vdW-DF2, and 0.22 eV above this top, so freeing it takes at least that much more."]}, "run_times": ["a search for a fragment's poses with the learned potential PET-MAD (69 atoms): 219 s on 16 vCPUs (AMD EPYC).", "a search for a step's saddles with the learned potential PET-MAD (70 atoms): 947 s on 16 vCPUs (Intel Xeon).", "rev-vdW-DF2 search for a saddle and its ends in our DFT code, with the learned potential PET-MAD choosing the steps (70 atoms): 1,305 s on 16 vCPUs (Intel Xeon).", "rev-vdW-DF2 relaxation of a slab in our DFT code (64 atoms): 66 s on 16 vCPUs (Intel Xeon).", "rev-vdW-DF2 single point on a slab in our DFT code, with a search for lower electronic states, 3 runs (64 to 70 atoms): 26 to 624 s each on 16 vCPUs (AMD EPYC, Intel Xeon).", "r²SCAN+rVV10 single point on a slab in our DFT code, with a search for lower electronic states, 2 runs (64 to 70 atoms): 99 to 126 s each on 16 vCPUs (AMD EPYC).", "optB88-vdW single point on a slab in our DFT code, with a search for lower electronic states, 2 runs (64 to 70 atoms): 34 to 77 s each on 16 vCPUs (AMD EPYC, Intel Xeon).", "RPBE single point on a slab in our DFT code, with a search for lower electronic states, 2 runs (64 to 70 atoms): 27 to 48 s each on 16 vCPUs (AMD EPYC, Intel Xeon).", "rev-vdW-DF2 force constants of an adsorbate by finite differences in our DFT code (70 atoms): 332 s on 16 vCPUs (AMD EPYC)."]}